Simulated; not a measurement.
{"formula": "C5H4CuN3O", "space_group": "Pnma", "property": "phonon spectrum", "method": {"name": "harmonic phonons by finite displacements in r²SCAN+rVV10", "program": "The DFT code for the forces and phonopy 4.13 for the interpolation, with our own scripts for the force constants and sums", "known_error": "In our tests of r²SCAN on insulators without moments, the highest optical frequency at Γ, without any longitudinal shift, was typically 1.3% from the measured one (91 crystals) and the entropy at 298 K 1.2% (62), with nine in ten within about 6 and 4%, but one soft polar mode was 30% too low."}, "notes": ["The force constants are from frozen waves at 8 distinct wavevectors, on a superlattice that is at least 11 Å across.", "The LO–TO splitting is from Born charges and ε∞ found by perturbation theory with r²SCAN.", "The sums over the modes are given whether or not the crystal survives to each temperature, and leave out anharmonicity and thermal expansion.", "An instability between the calculated wavevectors could be missed, as could a weak one to a uniform strain.", "The Debye temperature is that of a Debye spectrum with the same mean frequency, and can lie far from the usual one, which rests on the sound waves.", "The dispersion's lines are in the reciprocal axes of the conventional cell, and run from Γ up to the wave that doubles the primitive cell. A point with * is interpolated, which is least sure for the lowest branches, and can make a real mode imaginary. At ζ = 0 the longitudinal modes have their shift for that direction. Only the lowest and the highest modes are listed, and … stands for the rest.", "Wavevectors q are in the reciprocal axes of the conventional cell.", "The remaining notes are on the crystal's structure and ground state.", "r²SCAN+rVV10 puts Cu's and Ag's filled d levels too high, so such a compound's gap is typically 0.6 to 1.1 eV too narrow, and can close."], "caution": "Some of these results are doubtful; see the notes after them.", "values": {"has_imaginary_modes": null, "highest_frequency_cm-1": 3193, "optical_frequencies_at_gamma_cm-1": [35, 49, 54, 61, 66, 68, 74, 75, 75, 80, 88, 90, 92, 99, 99, 106, 106, 108, 112, 122, 124, 126, 128, 131, 131, 139, 146, 158, 158, 160, 161, 169, 173, 184, 188, 196, 201, 207, 208, 209, 211, 220, 231, 238, 246, 256, 258, 292, 300, 306, 317, 326, 335, 374, 380, 381, 388, 445, 446, 480, 483, 604, 604, 605, 605, 621, 621, 622, 622, 660, 662, 668, 671, 705, 707, 708, 710, 755, 755, 761, 761, 800, 803, 815, 820, 907, 912, 915, 922, 979, 984, 985, 987, 987, 989, 992, 992, 1038, 1040, 1042, 1042, 1065, 1065, 1073, 1075, 1101, 1103, 1110, 1110, 1131, 1133, 1135, 1138, 1235, 1240, 1241, 1245, 1264, 1264, 1265, 1265, 1294, 1294, 1297, 1297, 1361, 1362, 1366, 1367, 1449, 1450, 1452, 1452, 1498, 1500, 1502, 1505, 1511, 1512, 1515, 1515, 1603, 1616, 1620, 1624, 2188, 2188, 2210, 2212, 3177, 3177, 3177, 3178, 3178, 3178, 3179, 3180, 3187, 3188, 3189, 3189, 3190, 3191, 3192, 3193], "frequencies_at_zone_boundary_cm-1": {"q = (0, 1/2, 0)": [20, 20, 35, 35, 43, 43, 63, 63, 69, 69, 74, 74, 81, 81, 98, 98, 105, 105, 109, 109, 117, 117, 125, 125, 130, 130, 135, 135, 136, 136, 150, 150, 158, 158, 160, 160, 191, 191, 199, 199, 205, 205, 210, 210, 223, 223, 235, 235, 281, 281, 288, 288, 311, 311, 328, 328, 377, 377, 385, 385, 463, 463, 465, 465, 604, 604, 605, 605, 622, 622, 622, 622, 665, 665, 666, 666, 707, 707, 708, 708, 758, 758, 758, 758, 808, 808, 812, 812, 910, 910, 918, 918, 982, 982, 985, 985, 990, 990, 991, 991, 1040, 1040, 1041, 1041, 1070, 1070, 1071, 1071, 1106, 1106, 1106, 1106, 1132, 1132, 1136, 1136, 1238, 1238, 1243, 1243, 1264, 1264, 1265, 1265, 1294, 1294, 1297, 1297, 1364, 1364, 1364, 1364, 1450, 1450, 1451, 1451, 1500, 1500, 1504, 1504, 1513, 1513, 1513, 1513, 1610, 1610, 1620, 1620, 2188, 2188, 2211, 2211, 3177, 3177, 3178, 3178, 3179, 3179, 3179, 3179, 3187, 3187, 3189, 3189, 3190, 3190, 3192, 3192], "q = (0, 1/2, 1/2)": [28, 28, 39, 39, 41, 41, 55, 55, 72, 72, 75, 75, 94, 94, 94, 94, 105, 105, 108, 108, 115, 115, 129, 129, 130, 130, 137, 137, 140, 140, 146, 146, 153, 153, 159, 159, 198, 198, 201, 201, 202, 202, 208, 208, 222, 222, 231, 231, 282, 282, 286, 286, 311, 311, 328, 328, 381, 381, 381, 381, 464, 464, 464, 464, 605, 605, 605, 605, 621, 621, 622, 622, 664, 664, 666, 666, 707, 707, 708, 708, 757, 757, 758, 758, 809, 809, 811, 811, 913, 913, 915, 915, 982, 982, 984, 984, 991, 991, 991, 991, 1040, 1040, 1040, 1040, 1070, 1070, 1071, 1071, 1106, 1106, 1106, 1106, 1134, 1134, 1135, 1135, 1241, 1241, 1242, 1242, 1265, 1265, 1265, 1265, 1295, 1295, 1296, 1296, 1364, 1364, 1364, 1364, 1451, 1451, 1451, 1451, 1502, 1502, 1502, 1502, 1513, 1513, 1514, 1514, 1614, 1614, 1614, 1614, 2202, 2202, 2208, 2208, 3177, 3177, 3178, 3178, 3179, 3179, 3179, 3179, 3188, 3188, 3188, 3188, 3192, 3192, 3192, 3192], "q = (0, 0, 1/2)": [30, 30, 31, 31, 55, 55, 59, 59, 67, 67, 70, 70, 93, 93, 94, 94, 101, 101, 108, 108, 112, 112, 120, 120, 123, 123, 141, 141, 141, 141, 150, 150, 156, 156, 175, 175, 188, 188, 198, 198, 209, 209, 212, 212, 225, 225, 238, 238, 258, 258, 296, 296, 311, 311, 332, 332, 378, 378, 384, 384, 446, 446, 482, 482, 604, 604, 605, 605, 621, 621, 622, 622, 661, 661, 670, 670, 706, 706, 710, 710, 755, 755, 761, 761, 802, 802, 818, 818, 911, 911, 916, 916, 981, 981, 986, 986, 989, 989, 992, 992, 1039, 1039, 1042, 1042, 1065, 1065, 1074, 1074, 1102, 1102, 1110, 1110, 1133, 1133, 1136, 1136, 1237, 1237, 1245, 1245, 1264, 1264, 1265, 1265, 1295, 1295, 1297, 1297, 1361, 1361, 1366, 1366, 1450, 1450, 1452, 1452, 1499, 1499, 1505, 1505, 1511, 1511, 1515, 1515, 1609, 1609, 1623, 1623, 2200, 2200, 2215, 2215, 3177, 3177, 3178, 3178, 3178, 3178, 3179, 3179, 3188, 3188, 3189, 3189, 3191, 3191, 3192, 3192], "q = (1/2, 0, 0)": [38, 38, 43, 43, 54, 54, 63, 63, 69, 69, 80, 80, 95, 95, 98, 98, 102, 102, 108, 108, 109, 109, 114, 114, 117, 117, 138, 138, 138, 138, 151, 151, 157, 157, 177, 177, 188, 188, 203, 203, 207, 207, 213, 213, 227, 227, 240, 240, 257, 257, 296, 296, 317, 317, 324, 324, 377, 377, 384, 384, 446, 446, 484, 484, 604, 604, 604, 604, 622, 622, 623, 623, 661, 661, 669, 669, 706, 706, 709, 709, 755, 755, 762, 762, 802, 802, 820, 820, 911, 911, 917, 917, 982, 982, 986, 986, 988, 988, 992, 992, 1038, 1038, 1042, 1042, 1065, 1065, 1074, 1074, 1102, 1102, 1111, 1111, 1133, 1133, 1135, 1135, 1237, 1237, 1243, 1243, 1264, 1264, 1265, 1265, 1295, 1295, 1295, 1295, 1361, 1361, 1367, 1367, 1450, 1450, 1452, 1452, 1499, 1499, 1504, 1504, 1511, 1511, 1515, 1515, 1608, 1608, 1623, 1623, 2199, 2199, 2205, 2205, 3177, 3177, 3178, 3178, 3178, 3178, 3179, 3179, 3188, 3188, 3189, 3189, 3190, 3190, 3192, 3192], "q = (1/2, 1/2, 0)": [45, 45, 45, 45, 52, 52, 52, 52, 76, 76, 76, 76, 96, 96, 96, 96, 105, 105, 105, 105, 118, 118, 118, 118, 129, 129, 129, 129, 142, 142, 142, 142, 158, 158, 158, 158, 199, 199, 199, 199, 208, 208, 208, 208, 228, 228, 228, 228, 284, 284, 284, 284, 318, 318, 318, 318, 381, 381, 381, 381, 466, 466, 466, 466, 604, 604, 604, 604, 622, 622, 622, 622, 665, 665, 665, 665, 708, 708, 708, 708, 758, 758, 758, 758, 811, 811, 811, 811, 914, 914, 914, 914, 983, 983, 983, 983, 991, 991, 991, 991, 1039, 1039, 1039, 1039, 1070, 1070, 1070, 1070, 1106, 1106, 1106, 1106, 1134, 1134, 1134, 1134, 1240, 1240, 1240, 1240, 1264, 1264, 1264, 1264, 1295, 1295, 1295, 1295, 1364, 1364, 1364, 1364, 1451, 1451, 1451, 1451, 1502, 1502, 1502, 1502, 1513, 1513, 1513, 1513, 1614, 1614, 1614, 1614, 2201, 2201, 2201, 2201, 3178, 3178, 3178, 3178, 3179, 3179, 3179, 3179, 3188, 3188, 3188, 3188, 3191, 3191, 3191, 3191], "q = (1/2, 0, 1/2)": [47, 47, 47, 47, 59, 59, 64, 64, 65, 65, 82, 82, 96, 96, 99, 99, 101, 101, 101, 101, 109, 109, 121, 121, 122, 122, 134, 134, 137, 137, 155, 155, 160, 160, 170, 170, 189, 189, 204, 204, 204, 204, 213, 213, 224, 224, 240, 240, 256, 256, 296, 296, 315, 315, 324, 324, 377, 377, 384, 384, 446, 446, 483, 483, 604, 604, 604, 604, 622, 622, 623, 623, 661, 661, 669, 669, 706, 706, 710, 710, 755, 755, 762, 762, 802, 802, 818, 818, 911, 911, 918, 918, 981, 981, 986, 986, 989, 989, 992, 992, 1038, 1038, 1042, 1042, 1065, 1065, 1074, 1074, 1102, 1102, 1110, 1110, 1133, 1133, 1136, 1136, 1238, 1238, 1245, 1245, 1264, 1264, 1265, 1265, 1295, 1295, 1296, 1296, 1361, 1361, 1366, 1366, 1450, 1450, 1451, 1451, 1499, 1499, 1505, 1505, 1511, 1511, 1515, 1515, 1608, 1608, 1624, 1624, 2200, 2200, 2210, 2210, 3177, 3177, 3178, 3178, 3179, 3179, 3179, 3179, 3188, 3188, 3189, 3189, 3191, 3191, 3192, 3192], "q = (1/2, 1/2, 1/2)": [53, 53, 53, 53, 56, 56, 56, 56, 71, 71, 71, 71, 98, 98, 98, 98, 105, 105, 105, 105, 119, 119, 119, 119, 128, 128, 128, 128, 146, 146, 146, 146, 160, 160, 160, 160, 199, 199, 199, 199, 206, 206, 206, 206, 228, 228, 228, 228, 283, 283, 283, 283, 318, 318, 318, 318, 381, 381, 381, 381, 465, 465, 465, 465, 604, 604, 604, 604, 622, 622, 622, 622, 665, 665, 665, 665, 708, 708, 708, 708, 758, 758, 758, 758, 810, 810, 810, 810, 914, 914, 914, 914, 983, 983, 983, 983, 991, 991, 991, 991, 1040, 1040, 1040, 1040, 1070, 1070, 1070, 1070, 1106, 1106, 1106, 1106, 1135, 1135, 1135, 1135, 1242, 1242, 1242, 1242, 1264, 1264, 1264, 1264, 1295, 1295, 1295, 1295, 1364, 1364, 1364, 1364, 1450, 1450, 1450, 1450, 1502, 1502, 1502, 1502, 1513, 1513, 1513, 1513, 1614, 1614, 1614, 1614, 2203, 2203, 2203, 2203, 3178, 3178, 3178, 3178, 3179, 3179, 3179, 3179, 3188, 3188, 3188, 3188, 3191, 3191, 3191, 3191]}, "dispersion_cm-1": {"(ζ, 0, 0)": {"ζ = 0": [0, 0, 0, 35, 49, 54, 61, 66, 69, 74, 75, 75, 80, 88, 90, 92, 99, 99, "…", 3189, 3190, 3191, 3192, 3193], "ζ = 1/4*": [21, 22, 42, 50, 56, 59, 59, 59, 62, 66, 76, 79, 90, 91, 92, 94, "…", 3190, 3190, 3191, 3191, 3192], "ζ = 1/2": [38, 38, 43, 43, 54, 54, 63, 63, 69, 69, 80, 80, 95, 95, 98, 98, 102, 102, 108, 108, 109, 109, 114, 114, 117, 117, 138, 138, 138, 138, "…", 3179, 3179, 3188, 3188, 3189, 3189, 3190, 3190, 3192, 3192]}, "(0, ζ, 0)": {"ζ = 0": [0, 0, 0, 35, 49, 54, 61, 66, 68, 74, 75, 75, 80, 88, 90, 92, 99, "…", 3189, 3190, 3191, 3192, 3193], "ζ = 1/4*": [10, 17, 22, 38, 43, 53, 58, 66, 68, 73, 73, 75, 80, 86, 89, "…", 3190, 3190, 3191, 3192, 3192], "ζ = 1/2": [20, 20, 35, 35, 43, 43, 63, 63, 69, 69, 74, 74, 81, 81, 98, 98, 105, 105, 109, 109, 117, 117, 125, 125, 130, 130, 135, 135, 136, 136, "…", 3179, 3179, 3187, 3187, 3189, 3189, 3190, 3190, 3192, 3192]}, "(0, 0, ζ)": {"ζ = 0": [0, 0, 0, 35, 49, 54, 61, 66, 68, 74, 75, 75, 80, 88, 90, 92, 99, 99, "…", 3189, 3190, 3191, 3192, 3193], "ζ = 1/4*": [13, 20, 33, 34, 48, 54, 59, 64, 66, 71, 72, 73, 90, 90, 92, "…", 3189, 3190, 3191, 3192, 3192], "ζ = 1/2": [30, 30, 31, 31, 55, 55, 59, 59, 67, 67, 70, 70, 93, 93, 94, 94, 101, 101, 108, 108, 112, 112, 120, 120, 123, 123, 141, 141, 141, 141, "…", 3179, 3179, 3188, 3188, 3189, 3189, 3191, 3191, 3192, 3192]}}, "density_of_states": {"bin_width_cm-1": 200, "percent_of_modes": [23, 12, 2, 12, 10, 10, 10, 7, 2, 0, 1, 2, 0, 0, 0, 10]}, "mean_frequency_cm-1": 966, "mean_frequency_by_element_cm-1": {"Cu": 147, "C": 851, "O": 421, "N": 666, "H": 1677}, "debye_temperature_of_the_mean_frequency_K": 1854, "widest_gap_cm-1": 957, "branch_groups": [{"branches": 48, "range_cm-1": [0, 246], "kinetic_energy_percent": {"C": 31, "N": 24, "Cu": 22, "O": 18}}, {"branches": 8, "range_cm-1": [256, 335], "kinetic_energy_percent": {"N": 45, "C": 34, "Cu": 17}}, {"branches": 4, "range_cm-1": [374, 389], "kinetic_energy_percent": {"C": 64, "H": 35}}, {"branches": 4, "range_cm-1": [445, 486], "kinetic_energy_percent": {"N": 70, "C": 20}}, {"branches": 4, "range_cm-1": [604, 605], "kinetic_energy_percent": {"C": 72, "N": 15, "O": 13}}, {"branches": 4, "range_cm-1": [621, 624], "kinetic_energy_percent": {"C": 64, "N": 24, "O": 11}}, {"branches": 4, "range_cm-1": [660, 671], "kinetic_energy_percent": {"N": 57, "C": 37}}, {"branches": 4, "range_cm-1": [705, 710], "kinetic_energy_percent": {"C": 85}}, {"branches": 4, "range_cm-1": [755, 762], "kinetic_energy_percent": {"C": 46, "N": 38, "H": 15}}, {"branches": 4, "range_cm-1": [800, 820], "kinetic_energy_percent": {"H": 84, "C": 13}}, {"branches": 4, "range_cm-1": [907, 922], "kinetic_energy_percent": {"H": 79, "C": 21}}, {"branches": 8, "range_cm-1": [979, 992], "kinetic_energy_percent": {"H": 71, "C": 29}}, {"branches": 4, "range_cm-1": [1038, 1042], "kinetic_energy_percent": {"C": 59, "N": 34}}, {"branches": 4, "range_cm-1": [1065, 1076], "kinetic_energy_percent": {"N": 56, "C": 29, "H": 15}}, {"branches": 4, "range_cm-1": [1101, 1111], "kinetic_energy_percent": {"H": 48, "C": 31, "N": 21}}, {"branches": 4, "range_cm-1": [1131, 1138], "kinetic_energy_percent": {"C": 59, "H": 39}}, {"branches": 4, "range_cm-1": [1235, 1246], "kinetic_energy_percent": {"H": 80, "C": 20}}, {"branches": 4, "range_cm-1": [1264, 1265], "kinetic_energy_percent": {"C": 53, "N": 38}}, {"branches": 4, "range_cm-1": [1294, 1297], "kinetic_energy_percent": {"O": 50, "N": 49}}, {"branches": 4, "range_cm-1": [1361, 1367], "kinetic_energy_percent": {"H": 78, "N": 20}}, {"branches": 4, "range_cm-1": [1449, 1454], "kinetic_energy_percent": {"C": 48, "H": 44}}, {"branches": 8, "range_cm-1": [1498, 1515], "kinetic_energy_percent": {"C": 46, "H": 30, "N": 23}}, {"branches": 4, "range_cm-1": [1603, 1624], "kinetic_energy_percent": {"C": 76, "H": 16}}, {"branches": 4, "range_cm-1": [2188, 2220], "kinetic_energy_percent": {"C": 71, "N": 18, "O": 11}}, {"branches": 8, "range_cm-1": [3177, 3180], "kinetic_energy_percent": {"H": 92}}, {"branches": 8, "range_cm-1": [3187, 3193], "kinetic_energy_percent": {"H": 91}}], "zero_point_energy_meV_per_atom": 179.7, "vibrational_free_energy_meV_per_atom": {"50 K": 179, "100 K": 178, "200 K": 170, "298 K": 158, "600 K": 99, "1000 K": -19}, "vibrational_entropy_J_per_K_mol_atoms": {"50 K": 1.8, "100 K": 4.8, "200 K": 9.8, "298 K": 13.7, "600 K": 23.5, "1000 K": 33.1}, "isochoric_heat_capacity_J_per_K_mol_atoms": {"50 K": 3.0, "100 K": 5.7, "200 K": 8.8, "298 K": 11.2, "600 K": 16.8, "1000 K": 20.4}, "isochoric_specific_heat_at_298_K_J_per_g_K": 0.846, "mean_on_site_force_constant_N_per_m": {"Cu": 108, "C": 837, "O": 464, "N": 590, "H": 232}, "rms_displacement_along_one_axis_at_298_K_Å": null, "rms_displacement_along_one_axis_at_0_K_Å": null, "rms_displacement_by_axis_at_298_K_Å": null}, "structure": {"cell": {"a": 5.72, "b": 11.679, "c": 8.733}, "sites": [["Cu", "4c", 0.1832, 0.25, 0.147], ["C", "4c", 0.1208, 0.25, 0.4921], ["C", "8d", 0.0436, 0.5271, 0.8546], ["C", "8d", 0.1197, 0.0753, 0.9155], ["O", "4c", 0.1979, 0.25, 0.6192], ["N", "4c", 0.0411, 0.25, 0.3647], ["N", "8d", 0.077, 0.1039, 0.0623], ["H", "8d", 0.0771, 0.5498, 0.7364], ["H", "8d", 0.213, 0.1366, 0.8451]], "relaxed_in": "r²SCAN+rVV10", "starting_structure": "a measured one from the Crystallography Open Database"}, "ground_state": {"method": "r²SCAN+rVV10", "program": "dft", "energy_above_hull_meV_per_atom": 247, "magnetic_order": "none"}, "notes_on_the_results": {"notes": ["The mode of 20 cm⁻¹ at q = (0, 1/2, 0) is within the calculation's noise of zero, and so might be imaginary.", "The optical frequencies at Γ are without the shift of the longitudinal modes, which takes none above the highest.", "The zone's boundary is listed only where a wave doubles the cell. The softest mode there has 41% of its kinetic energy on Cu, 27% on C and 22% on N, and moves the atoms mostly along a.", "A mode at Γ or on the zone's boundary is too soft, beside the calculation's noise, to be sure of its frequency or that it's real, so the displacements are unsettled and may be far off, and the sums at 50 to 200 K are less sure than the rest.", "The remaining notes are on the crystal's structure and ground state.", "Its volume ends 6% smaller than in the measured structure from which it began."]}, "run_times": {"this_property": ["r²SCAN+rVV10 single point, 200 runs: from 22 s (56 atoms, 64 k-points) to 74 s (112 atoms, 32 k-points) on 16 vCPUs, summing to 2.8 h.", "r²SCAN DFPT permittivity and Born charges with their ground state (56 atoms, 54 k-points, further k-points of its own for the field's response): 40 s on 16 vCPUs (AMD EPYC).", "phonopy, phonon spectrum and thermal properties from given force constants (56 atoms): 11 s on 4 vCPUs (AMD EPYC).", "phonopy, phonon density of states from given force constants (56 atoms): 4 s on 4 vCPUs (AMD EPYC).", "phonopy, phonon dispersion from given force constants (56 atoms): 2 s on 4 vCPUs (AMD EPYC).", "Together these used 44 vCPU-hours."]}}